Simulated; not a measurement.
{"series": "on α-cristobalite SiO₂(101) with 4.9 single silanols per nm²: NbL₅ binds at O–H and loses L as HL", "what_changes": "the ligand L", "about": "These values are gathered from the members' own records, and the series may have further members that aren't given here. A pair of members is compared in the methods that have both. The methods disagree on it if two put it in opposite orders, each by more than any stated margin, and it's otherwise too close to tell if one is within that margin. Signs are counted likewise. A percentage is null where the mean size is within the margin. Agreement between methods doesn't show that they're right.", "quantities": [{"quantity": "the barrier from the lowest earlier minimum on the surface to the saddle, in eV", "methods_and_checks": ["Plane-wave PAW DFT on slabs in VASP 6.6.1, with no zero-point terms. A learned potential proposed the structures, r²SCAN+rVV10 converged them, and any other method is a single point on those. This sort of step missed our check against measurements. Against 4 measured apparent activation energies, of silanes with silica's OH and of water with Al–CH₃, with zero-point terms added, r²SCAN+rVV10 was off by 0.27 eV on average (31% of their mean size), and too low in 2. On the same structures the error was 0.26 eV (30%) in HSE06-D3(BJ), 0.28 eV (33%) in rev-vdW-DF2, 0.48 eV (56%) in RPBE. Of 5 differences over 0.3 eV between those cases, r²SCAN+rVV10 had the right sign in 3, and was off by 0.45 eV (55%) on average. One reference was measured in supercritical CO₂, and one is our slope through two measured rates. No barrier of a metal precursor, or on a nitride, was checked. As a rough test of energies, one molecule's ligand exchanges in r²SCAN+rVV10 released this share of a whole cycle's measured heat, which includes the film's condensation: 72% for Al₂O₃. These checks, and any counts of repeated searches, are from calculations in our DFT code, another code. On our DFT code's structures for 81 cases, VASP's barriers and energies differed from that code's by a mean 0.016 eV in r²SCAN+rVV10 (1.4% of their mean size), by 0.009 eV or less in HSE06-D3(BJ) and RPBE (under 1%), and by 0.031 eV in rev-vdW-DF2 (3%). In the 38 quickest of 64 cases that were repeated whole, r²SCAN+rVV10's values differed by a median 0.013 eV (1%). But three of those searches ended with another path or site, and had values up to fourfold, or 1.5 eV, apart. RPBE has no dispersion term, so can put a state that dispersion binds, as it does a large adsorbed molecule, far too high. The methods' agreement is therefore also counted without it. A value “on a cluster” is a hybrid's on the slab, corrected to the named method on a cluster that is cut from it, and so isn't independent of that hybrid's."], "members": [{"member": "Cl", "r²SCAN+rVV10": 0.54, "CCSD(T) on a cluster": 0.58, "HSE06-D3(BJ)": 0.56, "rev-vdW-DF2": 0.53, "RPBE": 0.68, "ωB97M-V on a cluster": 0.54}, {"member": "F (monomer)", "note": "Its own record lists a doubt. Its largest rise ends at a product far above its lowest.", "r²SCAN+rVV10": 0.66, "CCSD(T) on a cluster": 0.7, "HSE06-D3(BJ)": 0.68, "rev-vdW-DF2": 0.63, "RPBE": 0.83, "ωB97M-V on a cluster": 0.7}, {"member": "OEt (monomer)", "r²SCAN+rVV10": 0.03, "HSE06-D3(BJ)": 0.03, "rev-vdW-DF2": 0.02, "RPBE": 0.13, "ωB97M-V on a cluster": 0.08}], "agreement": {"margin": 0.03, "all methods but CCSD(T) on a cluster and RPBE and ωB97M-V on a cluster": {"on_each_member's_sign": {"agree": 2, "disagree": 0, "too_close_to_tell": 1}, "on_each_pair's_order": {"agree": 3, "disagree": 0}}, "all methods": {"on_each_member's_sign": {"agree": 2, "disagree": 0, "too_close_to_tell": 1}, "on_each_pair's_order": {"agree": 3, "disagree": 0}}, "HSE06-D3(BJ) against r²SCAN+rVV10": {"on_each_member's_sign": {"agree": 2, "disagree": 0, "too_close_to_tell": 1}, "on_each_pair's_order": {"agree": 3, "disagree": 0}, "mean_difference": 0.0133, "mean_absolute_difference_as_percent_of_the_mean_size": 3.3, "mean_absolute_difference_in_changes_between_members_as_percent_of_their_mean_size": 3.2}, "rev-vdW-DF2 against r²SCAN+rVV10": {"on_each_member's_sign": {"agree": 2, "disagree": 0, "too_close_to_tell": 1}, "on_each_pair's_order": {"agree": 3, "disagree": 0}, "mean_difference": -0.0167, "mean_absolute_difference_as_percent_of_the_mean_size": 4.1, "mean_absolute_difference_in_changes_between_members_as_percent_of_their_mean_size": 3.2}, "RPBE against r²SCAN+rVV10": {"on_each_member's_sign": {"agree": 2, "disagree": 0, "too_close_to_tell": 1}, "on_each_pair's_order": {"agree": 3, "disagree": 0}, "mean_difference": 0.137, "mean_absolute_difference_as_percent_of_the_mean_size": 33.3, "mean_absolute_difference_in_changes_between_members_as_percent_of_their_mean_size": 11.1}, "ωB97M-V on a cluster against r²SCAN+rVV10": {"on_each_member's_sign": {"agree": 2, "disagree": 0, "too_close_to_tell": 1}, "on_each_pair's_order": {"agree": 3, "disagree": 0}, "mean_difference": 0.03, "mean_absolute_difference_as_percent_of_the_mean_size": 7.3, "mean_absolute_difference_in_changes_between_members_as_percent_of_their_mean_size": 7.9}, "CCSD(T) on a cluster against r²SCAN+rVV10": {"on_each_member's_sign": {"agree": 2, "disagree": 0}, "on_each_pair's_order": {"agree": 1, "disagree": 0}, "mean_difference": 0.04, "mean_absolute_difference_as_percent_of_the_mean_size": 6.7, "mean_absolute_difference_in_changes_between_members_as_percent_of_their_mean_size": 0.0}}}, {"quantity": "the largest rise on the whole way from the reactants to the products, any desorption included, in eV", "methods_and_checks": ["Plane-wave PAW DFT on slabs in VASP 6.6.1, with no zero-point terms. A learned potential proposed the structures, r²SCAN+rVV10 converged them, and any other method is a single point on those. This sort of step missed our check against measurements. Against 4 measured apparent activation energies, of silanes with silica's OH and of water with Al–CH₃, with zero-point terms added, r²SCAN+rVV10 was off by 0.27 eV on average (31% of their mean size), and too low in 2. On the same structures the error was 0.26 eV (30%) in HSE06-D3(BJ), 0.28 eV (33%) in rev-vdW-DF2, 0.48 eV (56%) in RPBE. Of 5 differences over 0.3 eV between those cases, r²SCAN+rVV10 had the right sign in 3, and was off by 0.45 eV (55%) on average. One reference was measured in supercritical CO₂, and one is our slope through two measured rates. No barrier of a metal precursor, or on a nitride, was checked. As a rough test of energies, one molecule's ligand exchanges in r²SCAN+rVV10 released this share of a whole cycle's measured heat, which includes the film's condensation: 72% for Al₂O₃. These checks, and any counts of repeated searches, are from calculations in our DFT code, another code. On our DFT code's structures for 81 cases, VASP's barriers and energies differed from that code's by a mean 0.016 eV in r²SCAN+rVV10 (1.4% of their mean size), by 0.009 eV or less in HSE06-D3(BJ) and RPBE (under 1%), and by 0.031 eV in rev-vdW-DF2 (3%). In the 38 quickest of 64 cases that were repeated whole, r²SCAN+rVV10's values differed by a median 0.013 eV (1%). But three of those searches ended with another path or site, and had values up to fourfold, or 1.5 eV, apart. RPBE has no dispersion term, so can put a state that dispersion binds, as it does a large adsorbed molecule, far too high. The methods' agreement is therefore also counted without it. A value “on a cluster” is a hybrid's on the slab, corrected to the named method on a cluster that is cut from it, and so isn't independent of that hybrid's."], "members": [{"member": "Cl", "r²SCAN+rVV10": 0.59, "CCSD(T) on a cluster": 0.58, "HSE06-D3(BJ)": 0.56, "rev-vdW-DF2": 0.53, "RPBE": 0.92, "ωB97M-V on a cluster": 0.54}, {"member": "F (monomer)", "note": "Its own record lists a doubt. Its largest rise ends at a product far above its lowest.", "r²SCAN+rVV10": 1.19, "CCSD(T) on a cluster": 1.04, "HSE06-D3(BJ)": 0.97, "rev-vdW-DF2": 1.08, "RPBE": 0.83, "ωB97M-V on a cluster": 1.11}, {"member": "OEt (monomer)", "r²SCAN+rVV10": 1.03, "HSE06-D3(BJ)": 0.88, "rev-vdW-DF2": 0.96, "RPBE": 0.5, "ωB97M-V on a cluster": 0.98}], "agreement": {"margin": 0.03, "all methods but CCSD(T) on a cluster and RPBE and ωB97M-V on a cluster": {"on_each_member's_sign": {"agree": 3, "disagree": 0}, "on_each_pair's_order": {"agree": 3, "disagree": 0}}, "all methods": {"on_each_member's_sign": {"agree": 3, "disagree": 0}, "on_each_pair's_order": {"agree": 1, "disagree": 2}}, "HSE06-D3(BJ) against r²SCAN+rVV10": {"on_each_member's_sign": {"agree": 3, "disagree": 0}, "on_each_pair's_order": {"agree": 3, "disagree": 0}, "mean_difference": -0.133, "mean_absolute_difference_as_percent_of_the_mean_size": 14.2, "mean_absolute_difference_in_changes_between_members_as_percent_of_their_mean_size": 31.7}, "rev-vdW-DF2 against r²SCAN+rVV10": {"on_each_member's_sign": {"agree": 3, "disagree": 0}, "on_each_pair's_order": {"agree": 3, "disagree": 0}, "mean_difference": -0.08, "mean_absolute_difference_as_percent_of_the_mean_size": 8.5, "mean_absolute_difference_in_changes_between_members_as_percent_of_their_mean_size": 8.3}, "RPBE against r²SCAN+rVV10": {"on_each_member's_sign": {"agree": 3, "disagree": 0}, "on_each_pair's_order": {"agree": 1, "disagree": 2}, "mean_difference": -0.187, "mean_absolute_difference_as_percent_of_the_mean_size": 43.4, "mean_absolute_difference_in_changes_between_members_as_percent_of_their_mean_size": 143.3}, "ωB97M-V on a cluster against r²SCAN+rVV10": {"on_each_member's_sign": {"agree": 3, "disagree": 0}, "on_each_pair's_order": {"agree": 3, "disagree": 0}, "mean_difference": -0.06, "mean_absolute_difference_as_percent_of_the_mean_size": 6.4, "mean_absolute_difference_in_changes_between_members_as_percent_of_their_mean_size": 5.0}, "CCSD(T) on a cluster against r²SCAN+rVV10": {"on_each_member's_sign": {"agree": 2, "disagree": 0}, "on_each_pair's_order": {"agree": 1, "disagree": 0}, "mean_difference": -0.08, "mean_absolute_difference_as_percent_of_the_mean_size": 9.0, "mean_absolute_difference_in_changes_between_members_as_percent_of_their_mean_size": 23.3}}}, {"quantity": "the saddle's energy from the gas, in eV", "methods_and_checks": ["Plane-wave PAW DFT on slabs in VASP 6.6.1, with no zero-point terms. A learned potential proposed the structures, r²SCAN+rVV10 converged them, and any other method is a single point on those. This sort of step missed our check against measurements. Against 4 measured apparent activation energies, of silanes with silica's OH and of water with Al–CH₃, with zero-point terms added, r²SCAN+rVV10 was off by 0.27 eV on average (31% of their mean size), and too low in 2. On the same structures the error was 0.26 eV (30%) in HSE06-D3(BJ), 0.28 eV (33%) in rev-vdW-DF2, 0.48 eV (56%) in RPBE. Of 5 differences over 0.3 eV between those cases, r²SCAN+rVV10 had the right sign in 3, and was off by 0.45 eV (55%) on average. One reference was measured in supercritical CO₂, and one is our slope through two measured rates. No barrier of a metal precursor, or on a nitride, was checked. As a rough test of energies, one molecule's ligand exchanges in r²SCAN+rVV10 released this share of a whole cycle's measured heat, which includes the film's condensation: 72% for Al₂O₃. These checks, and any counts of repeated searches, are from calculations in our DFT code, another code. On our DFT code's structures for 81 cases, VASP's barriers and energies differed from that code's by a mean 0.016 eV in r²SCAN+rVV10 (1.4% of their mean size), by 0.009 eV or less in HSE06-D3(BJ) and RPBE (under 1%), and by 0.031 eV in rev-vdW-DF2 (3%). In the 38 quickest of 64 cases that were repeated whole, r²SCAN+rVV10's values differed by a median 0.013 eV (1%). But three of those searches ended with another path or site, and had values up to fourfold, or 1.5 eV, apart. RPBE has no dispersion term, so can put a state that dispersion binds, as it does a large adsorbed molecule, far too high. The methods' agreement is therefore also counted without it. A value “on a cluster” is a hybrid's on the slab, corrected to the named method on a cluster that is cut from it, and so isn't independent of that hybrid's."], "members": [{"member": "Cl", "r²SCAN+rVV10": -0.54, "CCSD(T) on a cluster": -0.58, "HSE06-D3(BJ)": -0.56, "rev-vdW-DF2": -0.41, "RPBE": 0.92, "ωB97M-V on a cluster": -0.64}, {"member": "F (monomer)", "note": "Its own record lists a doubt. Its largest rise ends at a product far above its lowest.", "r²SCAN+rVV10": -0.58, "CCSD(T) on a cluster": -0.61, "HSE06-D3(BJ)": -0.51, "rev-vdW-DF2": -0.43, "RPBE": 0.44, "ωB97M-V on a cluster": -0.58}, {"member": "OEt (monomer)", "r²SCAN+rVV10": -1.57, "HSE06-D3(BJ)": -1.52, "rev-vdW-DF2": -1.43, "RPBE": 0.5, "ωB97M-V on a cluster": -1.53}], "agreement": {"margin": 0.03, "all methods but CCSD(T) on a cluster and RPBE and ωB97M-V on a cluster": {"on_each_member's_sign": {"agree": 3, "disagree": 0}, "on_each_pair's_order": {"agree": 2, "disagree": 1}}, "all methods": {"on_each_member's_sign": {"agree": 0, "disagree": 3}, "on_each_pair's_order": {"agree": 1, "disagree": 2}}, "HSE06-D3(BJ) against r²SCAN+rVV10": {"on_each_member's_sign": {"agree": 3, "disagree": 0}, "on_each_pair's_order": {"agree": 2, "disagree": 1}, "mean_difference": 0.0333, "mean_absolute_difference_as_percent_of_the_mean_size": 5.2, "mean_absolute_difference_in_changes_between_members_as_percent_of_their_mean_size": 8.7}, "rev-vdW-DF2 against r²SCAN+rVV10": {"on_each_member's_sign": {"agree": 3, "disagree": 0}, "on_each_pair's_order": {"agree": 2, "disagree": 0, "too_close_to_tell": 1}, "mean_difference": 0.14, "mean_absolute_difference_as_percent_of_the_mean_size": 15.6, "mean_absolute_difference_in_changes_between_members_as_percent_of_their_mean_size": 1.9}, "RPBE against r²SCAN+rVV10": {"on_each_member's_sign": {"agree": 0, "disagree": 3}, "on_each_pair's_order": {"agree": 2, "disagree": 1}, "mean_difference": 1.52, "mean_absolute_difference_as_percent_of_the_mean_size": 169.1, "mean_absolute_difference_in_changes_between_members_as_percent_of_their_mean_size": 101.9}, "ωB97M-V on a cluster against r²SCAN+rVV10": {"on_each_member's_sign": {"agree": 3, "disagree": 0}, "on_each_pair's_order": {"agree": 2, "disagree": 1}, "mean_difference": -0.02, "mean_absolute_difference_as_percent_of_the_mean_size": 5.2, "mean_absolute_difference_in_changes_between_members_as_percent_of_their_mean_size": 13.6}, "CCSD(T) on a cluster against r²SCAN+rVV10": {"on_each_member's_sign": {"agree": 2, "disagree": 0}, "on_each_pair's_order": {"agree": 0, "disagree": 0, "too_close_to_tell": 1}, "mean_difference": -0.035, "mean_absolute_difference_as_percent_of_the_mean_size": 6.2, "mean_absolute_difference_in_changes_between_members_as_percent_of_their_mean_size": 25.0}}}, {"quantity": "the adsorption energy, in eV", "methods_and_checks": ["Plane-wave PAW DFT on slabs in VASP 6.6.1, with no zero-point terms. A learned potential proposed the structures, r²SCAN+rVV10 converged them, and any other method is a single point on those. This sort of step missed our check against measurements. Against 4 measured apparent activation energies, of silanes with silica's OH and of water with Al–CH₃, with zero-point terms added, r²SCAN+rVV10 was off by 0.27 eV on average (31% of their mean size), and too low in 2. On the same structures the error was 0.26 eV (30%) in HSE06-D3(BJ), 0.28 eV (33%) in rev-vdW-DF2, 0.48 eV (56%) in RPBE. Of 5 differences over 0.3 eV between those cases, r²SCAN+rVV10 had the right sign in 3, and was off by 0.45 eV (55%) on average. One reference was measured in supercritical CO₂, and one is our slope through two measured rates. No barrier of a metal precursor, or on a nitride, was checked. As a rough test of energies, one molecule's ligand exchanges in r²SCAN+rVV10 released this share of a whole cycle's measured heat, which includes the film's condensation: 72% for Al₂O₃. These checks, and any counts of repeated searches, are from calculations in our DFT code, another code. On our DFT code's structures for 81 cases, VASP's barriers and energies differed from that code's by a mean 0.016 eV in r²SCAN+rVV10 (1.4% of their mean size), by 0.009 eV or less in HSE06-D3(BJ) and RPBE (under 1%), and by 0.031 eV in rev-vdW-DF2 (3%). In the 38 quickest of 64 cases that were repeated whole, r²SCAN+rVV10's values differed by a median 0.013 eV (1%). But three of those searches ended with another path or site, and had values up to fourfold, or 1.5 eV, apart. RPBE has no dispersion term, so can put a state that dispersion binds, as it does a large adsorbed molecule, far too high. The methods' agreement is therefore also counted without it. A value “on a cluster” is a hybrid's on the slab, corrected to the named method on a cluster that is cut from it, and so isn't independent of that hybrid's."], "members": [{"member": "Cl", "r²SCAN+rVV10": -1.08, "CCSD(T) on a cluster": -1.16, "HSE06-D3(BJ)": -1.12, "rev-vdW-DF2": -0.93, "RPBE": 0.25, "ωB97M-V on a cluster": -1.18}, {"member": "F (monomer)", "note": "Its own record lists a doubt. Its largest rise ends at a product far above its lowest.", "r²SCAN+rVV10": -1.24, "CCSD(T) on a cluster": -1.31, "HSE06-D3(BJ)": -1.19, "rev-vdW-DF2": -1.06, "RPBE": -0.39, "ωB97M-V on a cluster": -1.28}, {"member": "OEt (monomer)", "r²SCAN+rVV10": -1.6, "HSE06-D3(BJ)": -1.55, "rev-vdW-DF2": -1.45, "RPBE": 0.37, "ωB97M-V on a cluster": -1.61}], "agreement": {"margin": 0.03, "all methods but CCSD(T) on a cluster and RPBE and ωB97M-V on a cluster": {"on_each_member's_sign": {"agree": 3, "disagree": 0}, "on_each_pair's_order": {"agree": 3, "disagree": 0}}, "all methods": {"on_each_member's_sign": {"agree": 1, "disagree": 2}, "on_each_pair's_order": {"agree": 1, "disagree": 2}}, "HSE06-D3(BJ) against r²SCAN+rVV10": {"on_each_member's_sign": {"agree": 3, "disagree": 0}, "on_each_pair's_order": {"agree": 3, "disagree": 0}, "mean_difference": 0.02, "mean_absolute_difference_as_percent_of_the_mean_size": 3.6, "mean_absolute_difference_in_changes_between_members_as_percent_of_their_mean_size": 17.3}, "rev-vdW-DF2 against r²SCAN+rVV10": {"on_each_member's_sign": {"agree": 3, "disagree": 0}, "on_each_pair's_order": {"agree": 3, "disagree": 0}, "mean_difference": 0.16, "mean_absolute_difference_as_percent_of_the_mean_size": 12.2, "mean_absolute_difference_in_changes_between_members_as_percent_of_their_mean_size": 5.8}, "RPBE against r²SCAN+rVV10": {"on_each_member's_sign": {"agree": 1, "disagree": 2}, "on_each_pair's_order": {"agree": 1, "disagree": 2}, "mean_difference": 1.38, "mean_absolute_difference_as_percent_of_the_mean_size": 105.9, "mean_absolute_difference_in_changes_between_members_as_percent_of_their_mean_size": 215.4}, "ωB97M-V on a cluster against r²SCAN+rVV10": {"on_each_member's_sign": {"agree": 3, "disagree": 0}, "on_each_pair's_order": {"agree": 3, "disagree": 0}, "mean_difference": -0.05, "mean_absolute_difference_as_percent_of_the_mean_size": 3.8, "mean_absolute_difference_in_changes_between_members_as_percent_of_their_mean_size": 17.3}, "CCSD(T) on a cluster against r²SCAN+rVV10": {"on_each_member's_sign": {"agree": 2, "disagree": 0}, "on_each_pair's_order": {"agree": 1, "disagree": 0}, "mean_difference": -0.075, "mean_absolute_difference_as_percent_of_the_mean_size": 6.5, "mean_absolute_difference_in_changes_between_members_as_percent_of_their_mean_size": 6.2}}}, {"quantity": "the reaction energy, in eV", "methods_and_checks": ["Plane-wave PAW DFT on slabs in VASP 6.6.1, with no zero-point terms. A learned potential proposed the structures, r²SCAN+rVV10 converged them, and any other method is a single point on those. This sort of step missed our check against measurements. Against 4 measured apparent activation energies, of silanes with silica's OH and of water with Al–CH₃, with zero-point terms added, r²SCAN+rVV10 was off by 0.27 eV on average (31% of their mean size), and too low in 2. On the same structures the error was 0.26 eV (30%) in HSE06-D3(BJ), 0.28 eV (33%) in rev-vdW-DF2, 0.48 eV (56%) in RPBE. Of 5 differences over 0.3 eV between those cases, r²SCAN+rVV10 had the right sign in 3, and was off by 0.45 eV (55%) on average. One reference was measured in supercritical CO₂, and one is our slope through two measured rates. No barrier of a metal precursor, or on a nitride, was checked. As a rough test of energies, one molecule's ligand exchanges in r²SCAN+rVV10 released this share of a whole cycle's measured heat, which includes the film's condensation: 72% for Al₂O₃. These checks, and any counts of repeated searches, are from calculations in our DFT code, another code. On our DFT code's structures for 81 cases, VASP's barriers and energies differed from that code's by a mean 0.016 eV in r²SCAN+rVV10 (1.4% of their mean size), by 0.009 eV or less in HSE06-D3(BJ) and RPBE (under 1%), and by 0.031 eV in rev-vdW-DF2 (3%). In the 38 quickest of 64 cases that were repeated whole, r²SCAN+rVV10's values differed by a median 0.013 eV (1%). But three of those searches ended with another path or site, and had values up to fourfold, or 1.5 eV, apart. RPBE has no dispersion term, so can put a state that dispersion binds, as it does a large adsorbed molecule, far too high. The methods' agreement is therefore also counted without it. A value “on a cluster” is a hybrid's on the slab, corrected to the named method on a cluster that is cut from it, and so isn't independent of that hybrid's."], "members": [{"member": "Cl", "note": "In HSE06-D3(BJ) and RPBE another of its products lies lower.", "r²SCAN+rVV10": -0.55, "HSE06-D3(BJ)": -0.6, "rev-vdW-DF2": -0.44, "RPBE": 0.43}, {"member": "F (monomer)", "note": "Its own record lists a doubt. Its largest rise ends at a product far above its lowest.", "r²SCAN+rVV10": -0.62, "HSE06-D3(BJ)": -0.68, "rev-vdW-DF2": -0.49, "RPBE": 0.09}, {"member": "OEt (monomer)", "note": "In RPBE another of its products lies lower.", "r²SCAN+rVV10": -1.39, "HSE06-D3(BJ)": -1.4, "rev-vdW-DF2": -1.22, "RPBE": 0.23}], "agreement": {"margin": 0.03, "all methods but RPBE": {"on_each_member's_sign": {"agree": 3, "disagree": 0}, "on_each_pair's_order": {"agree": 3, "disagree": 0}}, "all methods": {"on_each_member's_sign": {"agree": 0, "disagree": 3}, "on_each_pair's_order": {"agree": 2, "disagree": 1}}, "HSE06-D3(BJ) against r²SCAN+rVV10": {"on_each_member's_sign": {"agree": 3, "disagree": 0}, "on_each_pair's_order": {"agree": 3, "disagree": 0}, "mean_difference": -0.04, "mean_absolute_difference_as_percent_of_the_mean_size": 4.7, "mean_absolute_difference_in_changes_between_members_as_percent_of_their_mean_size": 6.0}, "rev-vdW-DF2 against r²SCAN+rVV10": {"on_each_member's_sign": {"agree": 3, "disagree": 0}, "on_each_pair's_order": {"agree": 3, "disagree": 0}, "mean_difference": 0.137, "mean_absolute_difference_as_percent_of_the_mean_size": 16.0, "mean_absolute_difference_in_changes_between_members_as_percent_of_their_mean_size": 7.1}, "RPBE against r²SCAN+rVV10": {"on_each_member's_sign": {"agree": 0, "disagree": 3}, "on_each_pair's_order": {"agree": 2, "disagree": 1}, "mean_difference": 1.1, "mean_absolute_difference_as_percent_of_the_mean_size": 129.3, "mean_absolute_difference_in_changes_between_members_as_percent_of_their_mean_size": 108.3}}}]}